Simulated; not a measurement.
{"formula": "BaTiPdAs2", "space_group": "I-4m2", "property": "band gap under pressure", "method": {"name": "r²SCAN, from cells of slightly less and more volume with the shape and atoms relaxed, at 0 K", "program": "dft", "known_error": "In our tests of r²SCAN on nine mostly stiff crystals without moments, the gap's dE/d ln V was on average 1.0 eV from the measured one and its dE/dP 7 meV per GPa, though a soft crystal's error per GPa can be many times that."}, "caution": "The crystal's structure or ground state is in some doubt; see the notes after the results.", "structure": {"cell": {"a": 4.142, "c": 13.435}, "sites": [["Ba", "2a", 0, 0, 0], ["Ti", "2c", 0, 0.5, 0.25], ["Pd", "2d", 0, 0.5, 0.75], ["As", "4e", 0, 0, 0.3595]], "relaxed_in": "r²SCAN", "starting_structure": "a calculated one from the Alexandria database"}, "values": {"gap_slope_with_pressure_meV_per_GPa": -22.4, "gap_slope_with_log_volume_eV": 1.45, "least_direct_gap_slope_with_log_volume_eV": 2.08, "hydrostatic_bulk_modulus_GPa": 64.5}, "ground_state": {"method": "r²SCAN", "program": "dft", "energy_above_hull_meV_per_atom": 0, "band_gap_eV": 0.07, "magnetic_order": "none"}, "notes_on_the_results": {"notes": ["With 1% less and more volume (steps of 0.01 in ln V), and the shape and atoms relaxed, the pressure changes by +0.66 and −0.63 GPa, which is a bulk modulus of 64.5 GPa. Each 1% of volume changes a by 0.27% and c by 0.47%.", "The r²SCAN gap changes by −15 meV when squeezed and by +14 meV when stretched, so dE/d ln V is 1.45 eV and dE/dP is −22.4 meV per GPa.", "The least direct gap changes by −21 meV when squeezed and by +21 meV when stretched, so its dE/d ln V is 2.08 eV and its dE/dP is −32.3 meV per GPa.", "The remaining notes are on the crystal's structure and ground state.", "In r²SCAN, a gap as narrow as this crystal's is often half the real one, or less."]}, "run_times": {"this_property": ["r²SCAN relaxation in a fixed cell, 2 runs (5 atoms, 800 k-points, 1 step): 27 to 30 s each on 4 vCPUs (Intel Xeon).", "r²SCAN relaxation in a fixed cell, 3 runs (5 atoms, 800 k-points): from 11 s (1 step) to 21 s (3 steps) on 16 vCPUs (Intel Xeon), summing to 48 s.", "r²SCAN single point with band energies, 3 runs (5 atoms, 400 k-points): from 41 s (bands at 174 k-points) to 43 s (bands at 186 k-points) on 4 vCPUs (Intel Xeon), summing to 2.1 min.", "Together these used 25 vCPU-minutes."]}}